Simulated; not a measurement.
{"formula": "ZrSi2", "space_group": "Cmcm", "property": "a calculation that gave no result", "of": {"calculation": "a search for hops in a learned potential", "settings": {"ion": "Si", "by": "vacancy"}}, "method": {"name": "a search for hops in a learned potential, for the crystal as relaxed in r²SCAN", "program": "UPET 0.3.1, and the DFT code"}, "structure": {"cell": {"a": 3.687, "b": 14.868, "c": 3.666}, "sites": [["Zr", "4c", 0, 0.1059, 0.25], ["Si", "4c", 0, 0.4483, 0.25], ["Si", "4c", 0, 0.7498, 0.25]], "relaxed_in": "r²SCAN", "starting_structure": "a measured one from the Crystallography Open Database"}, "ground_state": {"method": "r²SCAN", "program": "dft", "energy_above_hull_meV_per_atom": 0, "magnetic_order": "none"}, "notes_on_the_results": {"notes": ["No barrier is given for Si by vacancies in all three directions, since the lowest path that was found between Si's own sites needs a hop of 3.48 Å, while Zr's lie 2.72 Å from them, so that a cycle of jumps through those, which isn't tried, may be lower. So DFT had no sound path to calculate. The search ran in the learned potential PET-MAD, in a supercell of 54 atoms that repeats every 9.3 Å, with the crystal's lattice held. The vacancy and its saddles were then relaxed again in a cell of 324 atoms (18.2 Å), whose energies are given. The vacancy is lowest at Si1. It is 0.93 eV higher at Si2. Energies are counted from the vacancy's lowest form. The vacancy's lowest hops are one from Si1 to Si1, of 2.39 Å in the bc plane, with its saddle at 0.40 eV; one from Si1 to Si2, of 3.48 Å in the ab plane, at 1.56 eV; one from Si1 to Si2, of 3.47 Å in the bc plane, at 1.60 eV; one from Si2 to Si2, of 2.60 Å along ⟨101⟩, at 1.82 eV; one from Si2 to Si2, of 3.67 Å along c, at 2.32 eV. Of 10 candidate hops, 8 were followed to a saddle. As the potential relaxes them, without DFT, the hops that it followed to a saddle cross the crystal in all three directions at 1.60 eV, which fails a check and may be far off. That figure doesn't count as a value. Every barrier, place, length and energy here, but the perfect crystal's, comes from structures that the learned potential relaxed and DFT didn't. In the supercell the potential has 0.40 eV for the saddle that limits its own easiest path, and on the same structures, with no atom moved, a second potential, PET-OMat, has 0.36 eV."]}, "run_times": {"this_calculation": ["The learned potential PET-MAD, relaxations and nudged elastic bands for a vacancy's hops (53 atoms, at least 8 paths, minima and saddles relaxed again with 323 atoms): 2.0 min on 16 vCPUs (Intel Xeon)."]}}